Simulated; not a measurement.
{"series": "Knocking Cl, kicked with any ligands of its own, off bare monoclinic HfO₂(-111), along the normal, after a modification (added HCl)", "what_changes": "the coverage, and with it the site", "about": "These values are gathered from the members' own records, and the series may have further members that aren't given here. A pair of members is compared in the methods that have both. The methods disagree on it if two put it in opposite orders, each by more than any stated margin, and it's otherwise too close to tell if one is within that margin. Signs are counted likewise. A percentage is null where the mean size is within the margin. Agreement between methods doesn't show that they're right.", "quantities": [{"quantity": "the least kick that takes it off, in eV", "methods_and_checks": ["Molecular dynamics in r²SCAN in VASP, on few k-points, with each threshold found to within 3%. Where surfaces are compared, each has one site, chosen for its few bonds to the host, and beside a foreign atom if any is. It needn't be the easiest site. A group's atoms all get the same velocity, and the threshold for a recoil of just one of them could be quite different. A sample was searched again in other functionals. Three thresholds in r²SCAN were checked against electron-beam damage. A threshold's largest part is the energy to free an atom, which was checked by 24 elements' cohesive energies, without zero-point or spin–orbit terms. In r²SCAN those are a mean of 0.36 eV (6%) off, and the differences between elements 0.51 eV (25%), of which 94% have the right sign. The three thresholds meet the marks that were set beforehand, and those differences miss theirs, of 20%. Neither check has a surface of this sort, so it's unchecked."], "members": [{"member": "1 in the cell, or 0.8 per nm²: Cl from atom 108, with 3 bonds to Hf", "note": "Its own record lists doubts.", "r²SCAN": 6.06}, {"member": "4 in the cell, or 3.1 per nm²: Cl from atom 112, with 1 bond to Hf", "note": "Its own record lists doubts.", "r²SCAN": 5.95, "PBEsol": 5.8, "RPBE": 5.39}, {"member": "14 in the cell, or 10.7 per nm²: HCl from atom 110, with 0 bonds to the rest", "note": "Its own record lists doubts.", "r²SCAN": 0.408}]}, {"quantity": "the frozen removal energy, in eV", "methods_and_checks": ["In VASP, on few k-points. The energy to take the kicked atoms far away with every atom frozen, theirs and the slab's, as single points on the r²SCAN structure. The slab and the free atoms are each neutral, and each the lowest that a few starting spins led to. The other methods start from r²SCAN's electronic states, and only rVV10 has long-range dispersion. Nothing relaxes, so it's more than a desorption energy. It can't be measured."], "members": [{"member": "1 in the cell, or 0.8 per nm²: Cl from atom 108, with 3 bonds to Hf", "note": "Its own record lists doubts.", "r²SCAN": 5.5, "r²SCAN+rVV10": 5.63, "PBEsol": 5.59, "RPBE": 5.02, "HSE06": 5.41}, {"member": "4 in the cell, or 3.1 per nm²: Cl from atom 112, with 1 bond to Hf", "note": "Its own record lists doubts.", "r²SCAN": 5.63, "r²SCAN+rVV10": 5.74, "PBEsol": 5.7, "RPBE": 5.2, "HSE06": 5.58}, {"member": "14 in the cell, or 10.7 per nm²: HCl from atom 110, with 0 bonds to the rest", "note": "Its own record lists doubts.", "r²SCAN": 0.4, "r²SCAN+rVV10": 0.57, "PBEsol": 0.37, "RPBE": 0.09, "HSE06": 0.28}], "agreement": {"margin": 0.1, "all methods": {"on_each_member's_sign": {"agree": 2, "disagree": 0, "too_close_to_tell": 1}, "on_each_pair's_order": {"agree": 3, "disagree": 0}}, "r²SCAN+rVV10 against r²SCAN": {"on_each_member's_sign": {"agree": 3, "disagree": 0}, "on_each_pair's_order": {"agree": 3, "disagree": 0}, "mean_difference": 0.137, "mean_absolute_difference_as_percent_of_the_mean_size": 3.6, "mean_absolute_difference_in_changes_between_members_as_percent_of_their_mean_size": 1.1}, "PBEsol against r²SCAN": {"on_each_member's_sign": {"agree": 3, "disagree": 0}, "on_each_pair's_order": {"agree": 3, "disagree": 0}, "mean_difference": 0.0433, "mean_absolute_difference_as_percent_of_the_mean_size": 1.6, "mean_absolute_difference_in_changes_between_members_as_percent_of_their_mean_size": 2.3}, "RPBE against r²SCAN": {"on_each_member's_sign": {"agree": 2, "disagree": 0, "too_close_to_tell": 1}, "on_each_pair's_order": {"agree": 3, "disagree": 0}, "mean_difference": -0.407, "mean_absolute_difference_as_percent_of_the_mean_size": 10.6, "mean_absolute_difference_in_changes_between_members_as_percent_of_their_mean_size": 3.3}, "HSE06 against r²SCAN": {"on_each_member's_sign": {"agree": 3, "disagree": 0}, "on_each_pair's_order": {"agree": 3, "disagree": 0}, "mean_difference": -0.0867, "mean_absolute_difference_as_percent_of_the_mean_size": 2.3, "mean_absolute_difference_in_changes_between_members_as_percent_of_their_mean_size": 1.3}}}]}